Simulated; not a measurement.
{"formula": "BaRhAuSb2", "space_group": "P4/nmm", "property": "optical response and colour of a metal", "method": {"name": "r²SCAN+rVV10", "program": "dft", "known_error": "In our tests on 21 metals, its reflectance near 633 nm missed the measured one by 4 percentage points in the median, but by 19 to 28 in copper, TiN and AuAl₂, and in an earlier test by 38 in VN."}, "notes": ["The spectrum is that of independent particles, without local fields or spin–orbit coupling. The free electrons' damping isn't calculated, but taken as 0.1 eV. The transitions between bands are smeared by 0.1 eV, and their lifetimes, which would smooth peaks and dips, are left out.", "A reflectance is a flat surface's at normal incidence, and the colour is that of its mirror reflection in daylight. They and ε are means over polarisations. The film is free-standing and has that mean ε, and the sunlight is AM1.5G. The sphere is far smaller than the wavelength, and a value for a range is a mean over photon energy. The dip is the lowest clear local minimum from 390 to 750 nm, and its place is only rough.", "r²SCAN+rVV10 puts the filled d bands of Au too high, so any transitions from them begin too low, in a true metal by some tenths of an eV.", "The lowest plasmon is taken as the first energy at which ε₁ rises through zero with an ε₂ under 2, or under 5 if that zero is sharp. The strongest peak of energy loss can lie far higher. Over 8 eV ε₁ often grazes zero, so the plasmon can be many eV wide, and another zero could have counted. Its energy hasn't been tested against measurement."], "values": {"unscreened_plasma_energy_of_free_electrons_eV": 4.62, "least_unscreened_plasma_energy_over_polarisations_eV": 3.47, "polarisation_of_plasmon_and_onset": "across c", "lowest_plasmon_eV": 12.24, "interband_onset_eV": null, "reflectance_percent": {"450 nm": 41, "550 nm": 40, "633 nm": 48, "650 nm": 48}, "permittivity_at_633_nm": {"ε1": -1.5, "ε2": 11}, "dip_in_reflectance": {"wavelength_nm": 530, "reflectance_percent": 39}, "interband_ε2": {"0.5 eV": 38, "0.75 eV": 28, "1 eV": 22, "1.25 eV": 16, "1.5 eV": 13, "2 eV": 11, "3 eV": 7.9, "5 eV": 8.5}, "plasmonic_quality_−ε1/ε2_at_633_nm": 0.13, "colour_CIELAB": {"L*": 71, "a*": 5, "b*": 2, "C*": 5}, "sunlight_absorbed_by_an_opaque_piece_percent": 45, "daylight_through_a_10_nm_film_percent": 40, "width_of_hyperbolic_range_eV": 0.0, "absorption_of_a_small_sphere_in_water_um2_per_um3": {"400 to 700 nm": 23, "700 to 1350 nm": 8.9}, "mean_interband_ε2_from_800_to_2500_nm": 22}, "structure": {"origin_choice": 2, "cell": {"a": 4.777, "c": 10.644}, "sites": [["Ba", "2c", 0.25, 0.25, 0.2466], ["Rh", "2c", 0.25, 0.25, 0.6085], ["Au", "2a", 0.75, 0.25, 0], ["Sb", "2b", 0.75, 0.25, 0.5], ["Sb", "2c", 0.25, 0.25, 0.8544]], "relaxed_in": "r²SCAN+rVV10", "starting_structure": "a calculated one from the Open Quantum Materials Database"}, "ground_state": {"method": "r²SCAN+rVV10", "program": "dft", "energy_above_hull_meV_per_atom": 71, "magnetic_order": "none"}, "notes_on_the_results": {"notes": ["The free electrons' plasma energy is 4.62 eV (5.1 across c and 3.5 along c). The plasmon is given for light polarised across c, where the crystal conducts best. That polarisation's ε₁ first rises through zero at 1.79 eV, but with an ε₂ of 11 that is too damped to count as a plasmon. The lowest zero that is sharp, or has little loss, is the plasmon at 12.24 eV.", "For light polarised across c, the ε₂ of the transitions between bands is already over 1 at 0.3 eV, the lowest energy that is looked at, so no onset is given. A clear window, in which it stays under 1 just above the plasmon, is looked for only where the plasmon lies under 5 eV.", "At 633 nm, depending on the polarisation, it reflects 45% across c and 54% along c, a contrast of 9 points.", "The absorption of a small sphere of it in water has no strong, clear peak between 0.5 and 5 eV, but rises to 49 μm² per μm³ by 5 eV. The sphere's plasmon needs ε₁ near −3.5 and a small ε₂.", "From 5.43 eV to 7.43 eV, ε₁ is negative for one polarisation and positive for another, and that is the widest of several such stretches. But to count as hyperbolic it has to be larger in size than ε₂ in both, and no such range is 0.05 eV wide. Within that stretch it comes nearest at 6.40 eV, where ε is −1.4 + 6.7i across c and 1.1 + 5.5i along c.", "The remaining notes are on the crystal's structure and ground state.", "The crystal's relaxation began in space group P2_1/m with 10 atoms in the primitive cell, and ended within 0.03 Å of the higher symmetry of space group P4/nmm."]}, "run_times": {"this_property": ["r²SCAN+rVV10 single point with independent-particle optics (10 atoms, 252 k-points, 126-point k-mesh for the optics, 166 bands, k·p interpolation between the k-points): 71 s on 16 vCPUs (Intel Xeon)."]}}